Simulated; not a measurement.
{"formula": "La3GaSi3", "space_group": "Imm2", "property": "relaxed structure and formation energy", "method": {"name": "r²SCAN", "program": "dft", "known_error": "On alloys and other crystals with few anions or none in our tests, it missed measured formation enthalpies by 0.05 eV per atom and volumes by 1.5% on average. Its competing phases and elements may have used one too. Put on one zero, their energies agreed within 0.13 meV per atom in nine of ten, but about one magnetic run in fifty ended in another state."}, "notes": ["A learned potential took the relaxation's first steps, and DFT finished it. No distortion of lower symmetry was looked for, except any that an order of spins or orbitals brings, so the crystal may be unstable against one.", "The hull is built from a list of measured and predicted phases of these elements, in the same method. Most of those were relaxed by a learned potential and then loosely by DFT, which in a few left the potential's cell as it was.", "The states at the Fermi level are averaged over about 0.1 eV.", "A label such as La1 counts that element's sites, in the structure's order.", "The formation energy is relative to double hcp La, α-Ga and diamond Si.", "Our list of phases has no other structure of this formula, so none was compared.", "r²SCAN can give a metal moments that are too large, or that the real one lacks, and can choose the wrong order."], "caution": "Some of these results are doubtful; see the notes after them.", "structure": {"cell": {"a": 4.059, "b": 4.54, "c": 18.639}, "sites": [["La", "2a", 0, 0, 0], ["La", "2a", 0, 0, 0.3698], ["La", "2b", 0, 0.5, 0.6822], ["Ga", "2b", 0, 0.5, 0.2491], ["Si", "2a", 0, 0, 0.5466], ["Si", "2a", 0, 0, 0.8231], ["Si", "2b", 0, 0.5, 0.1185]], "relaxed_in": "r²SCAN", "before_relaxation": {"source": "a calculated one from the Alexandria database", "space_group": "Imm2", "cell": {"a": 4.059, "b": 4.536, "c": 18.607}, "sites": [["La", "2a", 0, 0, 0], ["La", "2a", 0, 0, 0.3687], ["La", "2b", 0, 0.5, 0.6801], ["Ga", "2b", 0, 0.5, 0.2482], ["Si", "2a", 0, 0, 0.5434], ["Si", "2a", 0, 0, 0.8243], ["Si", "2b", 0, 0.5, 0.1168]]}}, "values": {"formation_energy_eV_per_atom": -0.802, "energy_above_hull_meV_per_atom": 7, "cohesive_energy_eV_per_atom": 4.89, "band_gap_eV": 0.0, "states_at_fermi_level_per_eV_per_atom": 0.46, "unenhanced_sommerfeld_coefficient_mJ_per_K2_per_mol_of_atoms": 1.07, "density_g_per_cm3": 5.52, "volume_Å3_per_atom": 24.53, "magnetic_order": "ferromagnetic", "kind_of_order_is_decided_in_this_method": false, "net_moment_μB_per_formula_unit": 0.98, "dimensions_of_bonding": 3, "is_polar": true, "nearest_neighbours_Å": {"Si–Si": 2.43, "Ga–Si": 2.44, "La–Si": 3.17}, "neighbours": {"La1": "7 Si (6 at 3.17 and 1 at 3.30 Å) and 8 La (4 at 3.89, 2 at 3.96 and 2 at 4.06 Å)", "La2": "5 Si (4 at 3.17 and 1 at 3.30 Å), 2 Ga at 3.20 Å and 4 La at 3.89 Å", "La3": "8 Si (4 at 3.27, 2 at 3.40 and 2 at 3.47 Å), 4 Ga at 3.29 Å and 6 La (2 at 3.96, 2 at 4.04 and 2 at 4.06 Å)", "Ga": "3 Si (1 at 2.44 and 2 at 2.45 Å) and 6 La (2 at 3.20 and 4 at 3.29 Å)", "Si1": "2 Si at 2.43 Å (113° apart) and 7 La (4 at 3.17, 1 at 3.30 and 2 at 3.40 Å)", "Si2": "2 Ga at 2.45 Å (112° apart) and 7 La (4 at 3.17, 1 at 3.30 and 2 at 3.47 Å)", "Si3": "2 Si at 2.43 Å, 1 Ga at 2.44 Å and 6 La (2 at 3.17 and 4 at 3.27 Å)"}, "lowest_mixture_of_other_formulas": [{"formula": "LaSi", "space_group": "Cmcm", "share_of_atoms": 0.571, "formation_energy_eV_per_atom": -0.809, "structure_is_from": "the Materials Project"}, {"formula": "LaGaSi", "space_group": "I4_1md", "share_of_atoms": 0.429, "formation_energy_eV_per_atom": -0.81, "structure_is_from": "the Materials Project"}], "energy_above_that_mixture_meV_per_atom": 7}, "notes_on_the_results": {"notes": ["The relaxed crystal is itself among the listed phases, one from Alexandria.", "The magnetic order is undecided, since the lowest states are too close to rank with confidence."]}, "run_times": {"relaxation_and_ground_state": ["The learned potential PET-MAD, first guess at the structure, which DFT may not use (7 atoms): 17 s on 4 vCPUs (Intel Xeon).", "r²SCAN single point, 7 runs: from 14 s (7 atoms, 200 k-points, light settings) to 66 s (14 atoms, 96 k-points, spin-polarised, light settings) on 4 vCPUs (AMD EPYC), summing to 3.6 min.", "r²SCAN single point, 10 runs (spin-polarised): from 15 s (14 atoms, 100 k-points, light settings) to 70 s (28 atoms, 120 k-points, light settings) on 16 vCPUs (AMD EPYC), summing to 4.2 min.", "r²SCAN relaxation (7 atoms, 243 k-points, spin-polarised, 6 steps): 19 s on 16 vCPUs (AMD EPYC).", "r²SCAN single point with band energies (7 atoms, 512 k-points, bands at 239 k-points, spin-polarised): 38 s on 16 vCPUs (AMD EPYC).", "Together these used 97 vCPU-minutes."]}}